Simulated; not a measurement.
{"formula": "Mg2NbN3", "space_group": "C2/c", "property": "point defect", "of": {"defect": "Nb on Mg's site"}, "method": {"name": "r²SCAN supercell at one k-point, searched from several starting structures in PBEsol, relaxed in VASP, given its energies by single points in our DFT code, corrected for its size, and set against HSE06's band edges", "program": "VASP 6.6.1 for the supercells' structures, with our DFT code for their energies, our DFT code for the band edges and the permittivity, and pydefect 0.10.1 for the correction", "known_error": "This sort of defect wasn't checked systematically, but donors' levels deeper than 0.1 eV were 0.4 eV from measured ones on average, and anion vacancies' 0.6 eV; formation energies were 0.5 eV off for Schottky and Frenkel pairs, nearly all in halides, and a like calculation of neutral oxygen vacancies was 0.8 eV off. All those tests but the oxygen vacancies' had VASP's energies for the supercells, and not our DFT code's. The cells weren't relaxed again in our DFT code, which would usually change the energies only slightly. A capture's relaxation and emission peak are more sensitive to that."}, "notes": ["Charges from +3 to +1 were calculated, in a supercell of 72 atoms whose images lie 9.5 Å apart. There, at one mean-value k-point, away from Γ, VASP relaxed eleven defect structures with PBEsol, and then, with r²SCAN, the best at each charge that the defect held. A relaxation stops, often at its first step in the second functional, once it is predicted to gain under 4 meV more in the first or 8 meV in the second, and that gain is counted. One that runs out of steps may have up to 50 meV left. The size correction (after Kumagai and Oba) uses a static permittivity of 11 to 76 by axis.", "Where Nb has a partly filled d or f shell, its levels are less sure, since r²SCAN misplaces such a shell.", "The remaining notes are on the crystal's structure and ground state.", "The gap in r²SCAN is typically 20 to 30% too narrow, by our tests."], "caution": "Some of these results are doubtful; see the notes after them.", "structure": {"cell": {"a": 9.485, "b": 6.153, "c": 5.7, "beta": 117.83}, "sites": [["Mg", "8f", 0.1649, 0.0806, 0.0772], ["Nb", "4e", 0, 0.4106, 0.25], ["N", "4e", 0, 0.0995, 0.25], ["N", "8f", 0.1563, 0.4303, 0.0736]], "relaxed_in": "r²SCAN", "starting_structure": "a calculated one from the Materials Project"}, "values": {"host_band_gap_eV": 2.31, "stable_charges": [3, 2, 1, 0], "further_charges_may_be_stable": true, "transition_levels": [{"charges": "+3/+2", "above_valence_band_eV": 1.65, "below_conduction_band_eV": 0.66}, {"charges": "+2/+1", "above_valence_band_eV": null, "below_conduction_band_eV": null}, {"charges": "+1/0", "above_valence_band_eV": null, "below_conduction_band_eV": null}], "formation_energy_with_fermi_level_at_valence_band_top_eV": {"+3": -3.93, "+2": -2.27, "+1": null, "0": null}, "formation_energy_with_fermi_level_in_mid_gap_eV": -0.47, "growth_for_these_energies": {"favours_the_defect": "most", "chemical_potentials_from_elements_at_0_K_eV": {"Nb": -1.04, "Mg": -0.2}, "in_equilibrium_with": ["solid MgNb₂N₃ from our own calculations"]}, "opposite_growth": {"chemical_potentials_from_elements_at_0_K_eV": {"Nb": -2.66, "Mg": -0.85}, "in_equilibrium_with": ["N₂ gas at 1000 K and 1 bar", "solid Mg₃N₂ from the Materials Project"], "adds_to_formation_energy_eV": 0.97}, "unpaired_electrons": {"+3": 0, "+2": 1, "+1": 2}, "capture_of_a_carrier": {"charge_before": 2, "captures": "hole", "zero_phonon_line_eV": 1.65, "relaxation_energy_eV": 0.42, "mean_phonon_energy_meV": 73, "huang_rhys_factor": null, "classical_barrier_to_nonradiative_capture_eV": null, "emission_peak_if_radiative_eV": 1.24, "emission_width_at_300_K_eV": 0.43}}, "ground_state": {"method": "r²SCAN", "program": "our DFT code", "energy_above_hull_meV_per_atom": 0, "magnetic_order": "none"}, "notes_on_the_results": {"notes": ["Aligned by the mean electrostatic potential, HSE06's valence-band top lies 0.48 eV below r²SCAN's, and its conduction-band bottom 0.25 eV above r²SCAN's, whose gap is 1.58 eV with the supercell's settings. Unless it is said below, a deep level stays put while those edges move, so its depth changes by that edge's shift.", "The formation energies and levels are from single points in our DFT code with r²SCAN, at the same k-point, on the structures that VASP relaxed: the perfect cell's and the defect's at charges of +3, +2 and +1. The elements' energies are our DFT code's too, as the chemical potentials are. The structures, the spins, the orbitals that decide which states count, the band masses and the relaxation that follows a capture are VASP's. So are r²SCAN's own gap and band edges above.", "The level (+1/0) isn't given: a further electron may well be held like the one before it, but this method can't show how deeply. It isn't known whether the defect can turn negative.", "At a charge of +3, it has 5 N at 2.00 to 2.15 Å, where Mg had 5 N at 2.10 to 2.23 Å. At a charge of +2, with one unpaired electron and 46% of the atoms' spin on two Nb, it has 5 N at 2.00 to 2.16 Å, where Mg had 5 N at 2.10 to 2.23 Å. At a charge of +1, with two unpaired electrons and 43% of the atoms' spin on two Nb, it has 5 N at 2.04 to 2.20 Å, where Mg had 5 N at 2.10 to 2.23 Å.", "At a charge of +2 the defect can capture a hole from the valence-band top, which frees 1.65 eV. The atoms then move, by 0.9 amu^½ Å in mass-weighted distance, and give 0.42 eV to phonons, so the emission peaks at 1.24 eV. Of that relaxation, 0.26 eV is the correction for the cell's size, mostly for the ions' polarisation beyond it. The motion and its forces are only those within the cell. By the forces that set off that motion, the phonons' mean energy is 73 meV. That makes the band 0.41 eV wide at half its height in the cold, and 0.43 eV at 300 K. The classical barrier to capture and the Huang–Rhys factor are too sensitive to the small forces that were left on the initial structure to be given. Any error in HSE06's gap passes into these energies. Stiff modes rule the phonons' mean energy, so a Huang–Rhys factor made from it would be a lower bound. This isn't the light of a transition within Nb's own d or f shells, which wasn't calculated. In our tests in GaN, this method's emission peaks were 0.15 to 0.9 eV too low.", "These numbers aren't settled, and are only for information. With the Fermi level at the valence-band top, the formation energy came out at −0.28 eV at a charge of +1 and 2.00 eV or less at 0. A bound isn't a run's energy, but that of the next charge with a weakly bound carrier added. Counted from the valence-band top, the runs put the level (+2/+1) at 1.99 eV.", "N₂ is taken as no richer than at 1000 K and 1 bar, and all else is at 0 K. With the Fermi level less than 1.31 eV above the valence-band top its energy is below zero, so it would form until it had pushed the Fermi level back.", "The energy at a charge of +1 and the levels beside it aren't settled, since they turn on whether one of its orbitals shifts with a band edge from r²SCAN to HSE06. Each charge's spin was chosen at a k-point that splits degenerate levels, and in PBEsol unless another came close there, so a higher one may be the true one. Only the nearest neighbours are listed, so longer bonds may be left out."]}, "run_times": {"this_property": ["Our DFT code, r²SCAN single point (12 atoms, 60 k-points): 6 s on 4 vCPUs (Intel Xeon 6975P-C).", "Our DFT code, HSE06 single point with band energies (12 atoms, 60 k-points, bands at 5 k-points): 46 s on 16 vCPUs (AMD EPYC).", "Our DFT code, r²SCAN single point with band energies (12 atoms, 5×5×5 k-mesh, bands at 4 k-points): 9 s on 4 vCPUs (AMD EPYC).", "Our DFT code, r²SCAN DFPT Γ-point phonons, permittivity and Born charges with their ground state (12 atoms, 105 k-points, further k-points of its own for the field's response): 44 s on 16 vCPUs (Intel Xeon).", "pydefect, finite-size charge corrections, 17 runs: 2 to 3 s each on 4 vCPUs (AMD EPYC), summing to 42 s.", "Our DFT code, r²SCAN single point, 4 runs (72 atoms, 1 k-point): from 20 s to 56 s (spin-polarised, charged cell) on 4 vCPUs (Intel Xeon), summing to 2.3 min.", "Its runs, timed or not, include those on the perfect crystal, and any on an element, but not those behind its hull of competing phases."]}}